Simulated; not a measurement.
{"formula": "ZrCu4Ag", "space_group": "F-43m", "property": "relaxed structure and formation energy", "method": {"name": "r²SCAN", "program": "dft", "known_error": "On alloys and other crystals with few anions or none in our tests, it missed measured formation enthalpies by 0.05 eV per atom and volumes by 1.5% on average."}, "notes": ["A learned potential took the relaxation's first steps, and DFT finished it. No distortion of lower symmetry was looked for, except any that an order of spins or orbitals brings, so the crystal may be unstable against one.", "The hull is built from a list of measured and predicted phases of these elements, in the same method. Most of those were relaxed by a learned potential and then loosely by DFT, which in a few left the potential's cell as it was.", "In our tests the cohesive energies of 22 transition metals missed by 0.4 eV per atom on average, and a compound carries its elements' errors in proportion.", "The states at the Fermi level are averaged over about 0.1 eV.", "The formation energy is relative to ω-Zr (lower in r²SCAN than its usual form), fcc Cu and fcc Ag.", "Our list of phases has no other structure of this formula, so none was compared."], "structure": {"cell": {"a": 6.935}, "sites": [["Zr", "4a", 0, 0, 0], ["Cu", "16e", 0.6245, 0.6245, 0.6245], ["Ag", "4c", 0.25, 0.25, 0.25]], "relaxed_in": "r²SCAN", "before_relaxation": {"source": "a calculated one from the Materials Project", "space_group": "F-43m", "cell": {"a": 6.93}, "sites": [["Zr", "4a", 0, 0, 0], ["Cu", "16e", 0.6245, 0.6245, 0.6245], ["Ag", "4c", 0.25, 0.25, 0.25]]}}, "values": {"formation_energy_eV_per_atom": -0.159, "energy_above_hull_meV_per_atom": 0, "cohesive_energy_eV_per_atom": 4.18, "band_gap_eV": 0.0, "states_at_fermi_level_per_eV_per_atom": 0.61, "unenhanced_sommerfeld_coefficient_mJ_per_K2_per_mol_of_atoms": 1.45, "density_g_per_cm3": 9.03, "volume_Å3_per_atom": 13.9, "magnetic_order": "none", "dimensions_of_bonding": 3, "is_polar": false, "nearest_neighbours_Å": {"Cu–Cu": 2.44, "Cu–Ag": 2.87, "Zr–Cu": 2.88}, "neighbours": {"Zr": "12 Cu at 2.88 Å and 4 Ag at 3.00 Å", "Cu": "6 Cu (3 at 2.44 and 3 at 2.46 Å), 3 Ag at 2.87 Å and 3 Zr at 2.88 Å [icosahedron]", "Ag": "12 Cu at 2.87 Å and 4 Zr at 3.00 Å"}, "lowest_mixture_of_other_formulas": [{"formula": "Zr14Cu51", "space_group": "P-6", "share_of_atoms": 0.774, "formation_energy_eV_per_atom": -0.176, "structure_is_from": "the Materials Project"}, {"formula": "Ag", "share_of_atoms": 0.167}, {"formula": "Cu", "share_of_atoms": 0.059}], "energy_above_that_mixture_meV_per_atom": -23}, "notes_on_the_results": {"notes": ["The relaxed crystal is itself among the listed phases, one from the Materials Project, and the Materials Project or the COD lists a sample in its space group.", "No lower state came from starting with parallel or opposed spins."]}, "run_times": {"relaxation_and_ground_state": ["r²SCAN single point, 10 runs: from 3 s (6 atoms, 7×7×7 k-mesh, light settings) to 43 s (12 atoms, 216 k-points, spin-polarised, light settings) on 4 vCPUs, summing to 2.2 min.", "r²SCAN relaxation (6 atoms, 432 k-points, 4 steps): 12 s on 4 vCPUs (AMD EPYC).", "r²SCAN single point with band energies (6 atoms, 8×8×8 k-mesh, bands at 108 k-points): 22 s on 4 vCPUs (Intel Xeon).", "Together these used 11 vCPU-minutes."]}}